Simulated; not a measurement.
{"formula": "DyH3", "space_group": "P-3c1", "property": "Seebeck coefficient against doping and temperature", "of": {"carriers": "electrons"}, "method": {"name": "Boltzmann equation at a constant relaxation time, on HSE06's bands without spin–orbit coupling, as our own script fitted them to its levels and r²SCAN's", "program": "Our DFT code and BoltzTraP2 26.3.1", "known_error": "In our tests on five undoped semimetals at 300 K, it had the wrong sign in two, and missed the measured coefficients by 8 to 79 μV/K, while it gave another, Fe₂VAl, a false gap of about 1 eV. In later tests with our DFT code on ScAs and WSi₂, whose bands overlap by over 1 eV, it had the right signs, and missed their small coefficients by up to 7 μV/K. In our tests on 16 doped crystals with gaps under 1 eV in r²SCAN, it missed 66 measured coefficients by 20 μV/K in the median, and nine in ten by under 70. Those tests were with spin–orbit coupling."}, "notes": ["BoltzTraP2 interpolated the bands from 76 k-points that symmetry leaves distinct, and misses further points near the edges by about 2 meV.", "The undoped values hang on the gap, and the coefficient above all on the assumption that electrons and holes have the same relaxation time. At 300 K they hold only for a perfect crystal, since a real one's defects can outnumber so few carriers.", "Each mass is that of one parabolic band with as many electrons and the same conductivity or Seebeck coefficient. Those are of the electrons alone, and count the undoped crystal's own among them.", "The values without an axis are for grains of all orientations side by side.", "While one sign of carrier conducts, the coefficient depends on how the relaxation time changes with energy, and not on its length. The second set of values has scattering in proportion to the density of states, which in doped crystals missed measurements by more, nearly always falling short, and sometimes had the wrong sign.", "The highest power factor is sought among the dopings of 10¹⁷ to 10²¹ per cm³ that give the coefficient the carriers' own sign, and leave the Fermi level within 0.5 eV of the gap.", "Doping only moves the Fermi level in the static crystal's bands, which is crude at 10²¹ per cm³. Phonon drag and polarons are left out, and whether the crystal can be so doped or so heated isn't calculated.", "The remaining notes are on the crystal's structure and ground state.", "Dy is calculated as trivalent, with its 4f electrons held in the core, so their moment and levels are left out. Its PAW file is pslibrary's, regenerated with an added f projector that was set by agreement with VASP."], "caution": "Some of these results are doubtful; see the notes after them.", "structure": {"cell": {"a": 6.312, "c": 6.585}, "sites": [["Dy", "6f", 0.3373, 0, 0.25], ["H", "2a", 0, 0, 0.25], ["H", "4d", "1/3", "2/3", 0.1873], ["H", "12g", 0.0313, 0.3523, 0.9089]], "relaxed_in": "r²SCAN", "starting_structure": "a calculated one from the Materials Project"}, "values": {"net_doping_per_cm3": [1e+18, 1e+19, 1e+20, 1e+21], "seebeck_coefficient_microvolt_per_K": {"300 K": [-370, -190, -57, null], "600 K": [-56, -245, -106, null], "900 K": [6, -139, -143, null]}, "seebeck_coefficient_with_scattering_by_density_of_states_microvolt_per_K": {"300 K": [-320, -150, -37, null], "600 K": [10, -192, -74, null], "900 K": [50, -73, -103, null]}, "seebeck_coefficient_by_axis_microvolt_per_K": {"a": {"300 K": [-371, -190, -57, null], "600 K": [-72, -247, -106, null], "900 K": [-7, -149, -143, null]}, "c": {"300 K": [-369, -190, -57, null], "600 K": [-25, -240, -106, null], "900 K": [31, -120, -143, null]}}, "conductivity_over_relaxation_time_1e18_per_ohm_m_s": {"300 K": [0.069, 0.68, 6.6, null], "600 K": [0.27, 0.71, 6.5, null], "900 K": [0.97, 1.1, 6.5, null]}, "conductivity_over_relaxation_time_by_axis_1e18_per_ohm_m_s": {"a": {"300 K": [0.071, 0.7, 6.8, null], "600 K": [0.27, 0.73, 6.8, null], "900 K": [0.97, 1.2, 6.7, null]}, "c": {"300 K": [0.064, 0.63, 6.1, null], "600 K": [0.27, 0.66, 6.0, null], "900 K": [0.97, 1.1, 6.0, null]}}, "undoped_seebeck_coefficient_microvolt_per_K": {"300 K": 48, "600 K": 32, "900 K": 25}, "undoped_seebeck_coefficient_with_scattering_by_density_of_states_microvolt_per_K": {"300 K": 126, "600 K": 82, "900 K": 65}, "undoped_seebeck_coefficient_by_axis_microvolt_per_K": {"a": {"300 K": 25, "600 K": 16, "900 K": 13}, "c": {"300 K": 94, "600 K": 63, "900 K": 51}}, "undoped_conductivity_over_relaxation_time_1e18_per_ohm_m_s": {"300 K": 0.011, "600 K": 0.27, "900 K": 0.97}, "undoped_conductivity_over_relaxation_time_by_axis_1e18_per_ohm_m_s": {"a": {"300 K": 0.011, "600 K": 0.27, "900 K": 0.97}, "c": {"300 K": 0.012, "600 K": 0.27, "900 K": 0.98}}, "undoped_carriers_of_each_sign_per_cm3": {"300 K": 7.4e+16, "600 K": 1.8e+18, "900 K": 6.5e+18}, "fermi_level_above_the_conduction_band_bottom_eV": {"300 K": [-0.05, 0.02, 0.18, null], "600 K": [-0.11, -0.02, 0.17, null], "900 K": [-0.12, -0.07, 0.15, null]}, "conductivity_mass_in_electron_masses": {"300 K": [0.41, 0.42, 0.43, null], "600 K": [0.42, 0.42, 0.43, null], "900 K": [0.43, 0.43, 0.44, null]}, "seebeck_mass_in_electron_masses": {"300 K": [0.41, 0.41, 0.41, null], "600 K": [0.41, 0.41, 0.42, null], "900 K": [0.41, 0.41, 0.42, null]}, "highest_power_factor_over_relaxation_time_1e10_W_per_m_K2_s": {"300 K": 2.7, "600 K": 7.5, "900 K": 13}, "doping_at_that_power_factor_per_cm3": {"300 K": 2e+19, "600 K": 7e+19, "900 K": 1e+20}, "seebeck_coefficient_at_that_power_factor_microvolt_per_K": {"300 K": -131, "600 K": -129, "900 K": -124}, "gap_of_these_bands_eV": 0.22}, "ground_state": {"method": "r²SCAN", "program": "our DFT code", "energy_above_hull_meV_per_atom": 0, "magnetic_order_without_4f_moments": "none"}, "notes_on_the_results": {"notes": ["The bands are r²SCAN's, corrected by a fit to HSE06's own levels at 65 k-points. Near the edges the fit misses a point that is left out of it by about 24 meV, on average.", "The bands have a gap of 0.22 eV, against next to no gap or overlap in r²SCAN. The 4f electrons of Dy are held in the core. That leaves out their moments, which would scatter the carriers, and their levels, which may lie in the gap and trap them.", "Within 0.3 eV of their bottom, the conduction bands have minima at Γ (one valley).", "These bands leave out spin–orbit coupling, which our DFT code can't give with the PAW files that we made to hold 4f in the core. It would change the coefficient wherever it splits or moves a band's edge. In VASP's r²SCAN, the bands have next to no gap or overlap with it, and a gap or overlap of under 0.05 eV without.", "If the real crystal has a gap, even HSE06 may leave it too narrow or closed, since the structure was relaxed without one, which can move the bonds that set it.", "The undoped crystal's own electrons and holes change the coefficient by 10 μV/K or more up to 10¹⁹ per cm³ at 600 K and up to 10¹⁹ at 900 K, and the second set's often at heavier doping and lower temperature too. Those values, of which some even have their sign reversed, hang on the gap, and on giving electrons and holes the same relaxation time.", "A null Seebeck coefficient at one doping is where the Fermi level would lie over 0.5 eV beyond the gap, which wasn't calculated.", "The remaining notes are on the crystal's structure and ground state.", "The ground state's bands, in r²SCAN, touch or overlap only slightly, and that functional can close a real gap."]}, "run_times": {"this_property": ["Our DFT code, r²SCAN single point with band energies, 4 runs (24 atoms, 336 k-points): from 6 s (bands at 27 k-points) to 8 s (bands at 46 k-points) on 16 vCPUs (AMD EPYC), summing to 28 s.", "Gaussian-process model of a hybrid's correction to the bands, 4 runs: 1 to 2 s each on 4 vCPUs (AMD EPYC), summing to 6 s.", "Our DFT code, HSE06 single point with band energies, 3 runs (24 atoms, 48 k-points, light settings): from 93 s (bands at 5 k-points) to 8.2 min (bands at 28 k-points) on 16 vCPUs (AMD EPYC), summing to 16 min.", "BoltzTraP2, band interpolation and Boltzmann transport (24 atoms, 3 bands, 76 irreducible k-points): 3 s on 4 vCPUs (AMD EPYC).", "BoltzTraP2, band interpolation and search for valleys (24 atoms, 3 bands, 76 irreducible k-points): 2 s on 4 vCPUs (AMD EPYC).", "Together these used 4.5 vCPU-hours."]}}